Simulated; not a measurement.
{"formula": "In2GeS4", "space_group": "Pnma", "property": "point defect", "of": {"defect": "Ga on Ge's site"}, "method": {"name": "r²SCAN supercell at one k-point, searched from several starting structures in PBEsol, corrected for its size, and set against HSE06's band edges", "program": "VASP 6.6.1, with our DFT code for the band edges and the permittivity, and pydefect 0.10.1 for the correction"}, "notes": ["Charges from +1 to −1 were calculated, in a supercell of 84 atoms whose images lie 11.7 Å apart. There, at one mean-value k-point, away from Γ, VASP relaxed nine defect structures with PBEsol, and then, with r²SCAN, the best at each charge that the defect held. A relaxation stops, often at its first step in the second functional, once it is predicted to gain under 4 meV more in the first or 8 meV in the second, and that gain is counted. One that runs out of steps may have up to 50 meV left. The size correction (after Kumagai and Oba) uses a static permittivity of 13 to 21 by axis.", "Only the nearest neighbours are listed, so longer bonds may be left out."], "caution": "Some of these results are doubtful; see the notes after them.", "structure": {"cell": {"a": 12.707, "b": 3.891, "c": 12.839}, "sites": [["In", "4c", 0.0711, 0.25, 0.0955], ["In", "4c", 0.1247, 0.25, 0.6371], ["Ge", "4c", 0.3189, 0.25, 0.8662], ["S", "4c", 0.0889, 0.25, 0.4478], ["S", "4c", 0.265, 0.25, 0.1877], ["S", "4c", 0.3803, 0.25, 0.4741], ["S", "4c", 0.4673, 0.25, 0.7421]], "relaxed_in": "r²SCAN", "starting_structure": "a guess, made by putting other elements into another crystal's structure, and relaxing or resizing it with learned potentials"}, "values": {"host_band_gap_eV": 1.29, "stable_charges": null, "transition_levels": [{"charges": "+1/0", "above_valence_band_eV": null, "below_conduction_band_eV": null}, {"charges": "0/-1", "above_valence_band_eV": null, "below_conduction_band_eV": null}], "formation_energy_with_fermi_level_at_valence_band_top_eV": {"+1": 0.49, "0": null, "-1": 2.03}, "formation_energy_with_fermi_level_in_mid_gap_eV": null, "growth_for_these_energies": {"favours_the_defect": "most", "chemical_potentials_from_elements_at_0_K_eV": {"Ga": -1.17, "Ge": 0.0}, "in_equilibrium_with": ["the phases into which the crystal would decompose, in its place", "elemental Ge", "solid GeS₂ from the Materials Project", "solid In₂S₃ from the Materials Project", "solid InGaS₃ from the Materials Project"]}, "unpaired_electrons": {"+1": 0, "0": 1, "-1": 0}}, "ground_state": {"method": "r²SCAN", "program": "our DFT code", "energy_above_hull_meV_per_atom": 43, "magnetic_order": "none"}, "notes_on_the_results": {"notes": ["Aligned by the mean electrostatic potential, HSE06's valence-band top lies 0.27 eV below r²SCAN's, and its conduction-band bottom 0.13 eV above r²SCAN's, whose gap is 0.90 eV with the supercell's settings. Unless it is said below, a deep level stays put while those edges move, so its depth changes by that edge's shift.", "At a charge of −1, it has 7 S at 2.72 to 3.27 Å, where Ge had 5 S at 2.47 to 3.19 Å, and lies 0.3 Å off the site. At a charge of +1, it has 3 S at 2.23 Å, where Ge had 3 S at 2.47 to 2.50 Å, and lies 0.8 Å off the site. At a charge of 0 the defect has the localised electron. 36% of its orbital is on one Ga, with 22% in all on two S nearby. The Ga's 3 bonds to S, of 2.23 Å, lengthen by 0.18 Å. The Ga moves 0.56 Å relative to those neighbours.", "These energies put the crystal 43 meV per atom above its competing phases of other formulas, so it is taken as level with them, which narrows the chemical potentials' range or fixes them.", "These further numbers aren't settled. The distortion that traps the electron costs 0.45 eV, so that its light would peak at 0.22 eV.", "At a charge of 0 the electron is loosely trapped. In our tests such ones came out up to 1.1 eV deeper than in HSE06, so that charge's energy and levels aren't settled. That charge may be the lowest in mid-gap, so the energy there isn't settled.", "These numbers aren't settled, and are only for information. The charges that came out stable are +1, 0 and −1. With the Fermi level at the valence-band top, the formation energy came out at 1.16 eV at a charge of 0. A localised carrier's energy is from an orbital of the distorted cell without it, and moves with its band edge from r²SCAN to HSE06. Counted from the valence-band top, the runs put the level (+1/0) at 0.67 eV and the level (0/−1) at 0.87 eV. In mid-gap the formation energy came out at 1.14 eV.", "The remaining notes are on the crystal's structure and ground state.", "At its size, the gap in r²SCAN is typically 20 to 40% too narrow, by our tests, and can be under half the real one."], "on_the_method": {"known_error": "Twenty donors' levels were 0.15 eV from measured ones on average, but the seven deeper than 0.1 eV were 0.4 off and the worst 1.4; formation energies were 0.5 eV off for Schottky and Frenkel pairs, nearly all in halides, and a like calculation of neutral oxygen vacancies was 0.8 eV off."}}, "run_times": {"this_property": ["Our DFT code, r²SCAN single point (28 atoms, 20 k-points): 21 s on 4 vCPUs (AMD EPYC).", "Our DFT code, HSE06 single point (28 atoms, 24 k-points): 3.4 min on 32 vCPUs (AMD EPYC).", "Our DFT code, r²SCAN single point with band energies (28 atoms, 32 k-points, bands at 4 k-points): 24 s on 4 vCPUs (AMD EPYC).", "Our DFT code, r²SCAN DFPT Γ-point phonons, permittivity and Born charges with their ground state (28 atoms, 40 k-points, 176-point k-mesh for the density and further k-points of its own for the field's response): 5.3 min on 16 vCPUs (AMD EPYC).", "pydefect, finite-size charge corrections, 11 runs: 2 to 4 s each on 4 vCPUs (Intel Xeon), summing to 31 s.", "Its runs, timed or not, include those on the perfect crystal, and any on an element, but not those behind its hull of competing phases."]}}